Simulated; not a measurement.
{"formula": "YScSe3", "space_group": "C2/m", "property": "point defect", "of": {"defect": "Zr on Sc's site", "site": ["Sc", "2a", 0, 0, 0]}, "method": {"name": "HSE06 supercell at one k-point, with the atoms held where r²SCAN+rVV10 left them after a search in PBEsol, and corrected for its size", "program": "VASP 6.6.1, with our DFT code for the band gap and the permittivities, and pydefect 0.10.1 for the correction"}, "notes": ["Charges from +1 to −3 were calculated, in a supercell of 50 atoms whose images lie 11.0 Å apart. There, at one mean-value k-point, away from Γ, VASP relaxed 19 defect structures with PBEsol, and then, with r²SCAN+rVV10, the best at each charge that the defect held. A relaxation stops, often at its first step in the second functional, once it is predicted to gain under 4 meV more in the first or 8 meV in the second, and that gain is counted. One that runs out of steps may have up to 50 meV left. The size correction (after Kumagai and Oba) uses a static permittivity of 18 to 26 by axis. Of two sites it is on the one that is lowest at a charge of +1, by 0.02 eV in PBEsol. Its other charges were started only there, and on another site its levels may differ.", "Only the nearest neighbours are listed, so longer bonds may be left out."], "caution": "Some of these results are doubtful; see the notes after them.", "structure": {"cell": {"a": 6.822, "b": 12.063, "c": 6.68, "beta": 109.79}, "sites": [["Y", "4g", 0, 0.3318, 0], ["Sc", "2a", 0, 0, 0], ["Sc", "2d", 0, 0.5, 0.5], ["Se", "4i", 0.25, 0, 0.743], ["Se", "8j", 0.244, 0.156, 0.2535]], "relaxed_in": "r²SCAN+rVV10", "starting_structure": "a calculated one from the Alexandria database"}, "values": {"host_band_gap_eV": 1.44, "stable_charges": [1, 0], "transition_levels": [{"charges": "+1/0", "above_valence_band_eV": 1.41, "below_conduction_band_eV": 0.03}]}, "ground_state": {"method": "r²SCAN+rVV10", "program": "our DFT code", "energy_above_hull_meV_per_atom": 25, "magnetic_order": "none"}, "notes_on_the_results": {"notes": ["VASP then ran HSE06 on three of the defect's structures and on the perfect cell, with the atoms held. Those are the states that were stable in r²SCAN or might become so, with any other spin that lay lowest in PBEsol but that neither of the two could hold, and the hybrid hasn't tested any other charge. The valence-band top is the perfect cell's highest level, moved by r²SCAN's step from its k-point to the true top, and the gap of 1.4 eV is HSE06's by our DFT code.", "As the Fermi level rises through the gap, the defect's charge goes from +1 to 0. (+1/0) lies 1.41 eV above the valence-band top and 0.03 eV below the conduction-band bottom. No negative state was found to be stable in the gap (though the crossing (0/−1) lies only 0.19 eV inside the conduction band).", "Counting from the valence-band top, the study from r²SCAN+rVV10's energies, in the same gap, has (+1/0) at 1.26 eV.", "At a charge of +1, it has 6 Se at 2.68 to 2.75 Å, where Sc had 6 Se at 2.70 to 2.80 Å. At a charge of 0, with one unpaired electron and 52% of the atoms' spin on one Zr, it has 6 Se at 2.72 to 2.77 Å, where Sc had 6 Se at 2.70 to 2.80 Å.", "Where Zr has a partly filled d or f shell, its levels are less sure, since its structures and spins come from semilocal functionals, and a hybrid too can misplace such a shell. At a charge of −1 the extra electrons spread widely from each of the search's usual starting structures that settled in PBEsol, whose conduction band lies too low. So four distorted starting structures were relaxed again at a k-point where that band lies 0.38 eV higher. None gave a settled structure with those electrons localised in the gap. A DX centre isn't ruled out.", "The remaining notes are on the crystal's structure and ground state.", "At its size, the gap in r²SCAN+rVV10 is typically 20 to 40% too narrow, by our tests, and can be under half the real one."], "on_the_method": {"known_error": "Twenty donors' levels were 0.13 eV from measured ones on average, but the eight deeper than 0.1 eV were 0.3 off and the worst 1.2."}}, "run_times": {"this_property": ["Our DFT code, r²SCAN single point, 2 runs (10 atoms): 8 s (36 k-points) and 21 s (180 k-points) on 4 vCPUs (AMD EPYC).", "Our DFT code, r²SCAN single point with band energies, 3 runs (10 atoms): from 12 s (80 k-points, bands at 4 k-points) to 25 s (36 k-points, bands at 68 k-points) on 4 vCPUs (AMD EPYC), summing to 50 s.", "Our DFT code, HSE06 single point (10 atoms, 4×4×4 k-mesh): 78 s on 16 vCPUs (AMD EPYC).", "Our DFT code, r²SCAN DFPT Γ-point phonons, permittivity and Born charges with their ground state (10 atoms, 4×4×4 k-mesh, further k-points of its own for the field's response): 65 s on 16 vCPUs (AMD EPYC).", "pydefect, finite-size charge corrections, 23 runs: 2 to 4 s each on 4 vCPUs, summing to 62 s.", "Its runs, timed or not, include those on the perfect crystal, and the semilocal search for the defect's structures."]}}